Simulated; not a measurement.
{"material": "amorphous La₂O₃", "defect": "Tl in place of La", "method": "These results are calculated by density functional theory, in the hybrid HSE06 unless a key names another functional. The film is modelled by 6 periodic cells, with no surface, which were chosen from 9 for a low energy and a wide gap. First the learned potential PET-MAD-S 1.6 quenched them from the melt at about 400 K/ps, with springs to keep hot anions from pairing. r²SCAN then aged each by keeping whichever of over 100 local disturbances lowered it, and r²SCAN+rVV10 relaxed it to zero stress. Plain r²SCAN then relaxed its atoms once more. Each site is a random La atom of a cell. The film only relaxes about the defect, and isn't melted or annealed with it, so an impurity that was there during growth may be bonded otherwise. Our plane-wave PAW DFT code relaxed each charge at fixed volume and spin, first in r²SCAN (500 eV) from distorted starts and from the neighbouring charges' structures, and then in HSE06 (450 eV) from the best of those, at Γ. Spin–orbit coupling and zero-point motion are left out. Charged cells have Kumagai and Oba's correction, and vertical levels that of Gake et al., both in our own code, with the film's dielectric constants from perturbation theory in r²SCAN, at Γ in one to three of its cells.", "known_error": "In our tests, mostly on vacancies, H and main-group guests in oxides and nitrides, a site's thermodynamic level in HSE06 moved by 0.05 eV in VASP at the same structures (root mean square), by 0.2 in a cell four times as large, and by 0.2 with 60% more starts, which moved a mean of six sites by 0.1. Most hardly moved, and a few by 1 eV or more. Those starts moved HSE06's vertical levels by 0.4 eV, and formation energies in both HSE06 and r²SCAN by 0.2, apart from two sites in Si₃N₄. Where we compared them, HSE06's gaps of such cells lay from about 1.5 eV under measured ones (SiO₂ and AlN) to about 1 over (Nb₂O₅), so whether a level near an edge is in a real film's gap isn't settled.", "check_against_measurements": "In HSE06, eleven vertical levels in amorphous oxides were 0.9 eV from measured absorption, photoemission and detrapping energies (root mean square), which misses our bar of 0.6, though an absorption also has the attraction that these leave out. The error in a change was 1.2 eV, against 2.1 for predicting none. HSE06's thermodynamic levels in two silicate glasses failed against redox potentials in melts: under 80% of pairs were in order, and changes were worse than predicting none. A melt compensates each charge and these cells don't, and the errors follow the defect's charge, by about 1 eV for each unit.", "definitions": "A level is the Fermi level at which two relaxed charges are equal in energy, whatever barrier lies between them. A vertical level keeps the atoms of its first charge, and has no attraction between electron and hole. Each method's edges are its own highest filled and lowest empty levels of the same cell with nothing added. They can be tail states, and they and the film's own traps can lie on the miscoordinated atoms that a fast quench leaves. U is the level at which a charge gains an electron less that at which it loses one. It is given only at sites where every carrier is on or beside the defect, and the spin on the Tl changes in both steps with no bond between anions made or broken, so its mean needn't be the difference of the mean levels. A carrier counts as spread if under about half of it lies in a sphere of 15 atoms' volume. So small a cell can't hold a shallow, hydrogen-like state. A state with no unpaired electron is spin-restricted. Each method has its own state of each charge, which is the lowest that it found, except that one with a spread carrier has to be 0.7 eV lower to count, and one with a carrier trapped elsewhere 0.5 eV. Charges that weren't tried can be lower, as the film itself can trap further carriers. A bond is any contact within 0.45 Å of the covalent radii's sum that no third atom bridges at over 80°. Formation energies have the Fermi level at the method's own valence edge, and exchange atoms with hcp Tl and double hcp La. They leave out what the glass itself gained, where undoing the defect shows a gain. If the Tl held all the change, its formal valence would be the charge plus 3. An atom's spin or share is that in its Voronoi cell.", "charges_tried": ["+1", "0", "−1", "−2"], "site": "5 of 6", "place_angstrom": [6.52, 2.39, 9.13], "bonds_of_the_La_that_was_there_in_r2scan": "O at 2.30, O at 2.39, O at 2.51, O at 2.53, O at 2.57, O at 2.59, O at 2.83 Å", "the_host_cells_atoms_by_number_of_bonds_in_r2scan": {"La": {"5": 8, "6": 17, "7": 15, "8": 2}, "O": {"3": 3, "4": 47, "5": 12, "6": 1}}, "structure_before_relaxing_made_from_the_r2scan_host": {"lattice_angstrom": [[12.421, 0.421, 0.186], [0.425, 12.312, 0.241], [0.185, 0.238, 12.143]], "positions_angstrom": {"La1": [4.16, 7.69, 5.84], "La2": [9.65, 11.9, 9.86], "La3": [10.95, 7.91, 4.19], "La4": [7.41, 8.99, 4.88], "La5": [1.46, 9.87, 4.12], "La6": [0.98, 8.54, 7.6], "La7": [1.62, 6.64, 2.17], "La8": [3.49, 9.17, 10.96], "La9": [10.35, 8.55, 9.67], "La10": [2.48, 11.75, 0.96], "La11": [3.89, 10.97, 7.68], "La12": [0.43, 1.17, 6.45], "La13": [2.88, 1.97, 9.9], "La14": [11.09, 0.85, 3.43], "La15": [5.96, 11.67, 10.76], "La16": [8.38, 11.49, 2.75], "La17": [4.83, 6.02, 12.04], "La18": [8.47, 5.75, 6.68], "La19": [6.88, 8.6, 8.55], "La20": [10.77, 6.17, 0.32], "La21": [4.8, 8.68, 2.32], "La22": [4.47, 5.54, 8.35], "La23": [11.04, 4.44, 4.1], "La24": [4.81, 12.5, 3.65], "La25": [1.34, 4.95, 6.2], "La26": [11.62, 10.38, 1.04], "La27": [1.58, 5.58, 10.2], "La28": [1.01, 11.6, 9.94], "La29": [7.2, 2.44, 3.92], "La30": [7.65, 8.65, 12.23], "La31": [7.83, 6.08, 2.73], "La32": [10.48, 10.85, 6.29], "La33": [9.29, 2.31, 6.63], "La34": [1.57, 3.12, 1.08], "La35": [8.09, 5.39, 10.48], "La36": [11.13, 4.41, 8.86], "La37": [4.08, 2.4, 6.28], "La38": [5.24, 2.47, 0.69], "La39": [7.07, 12.0, 6.69], "La40": [11.02, 2.14, 12.18], "La41": [4.62, 4.96, 3.65], "O42": [3.0, 7.71, 3.79], "O43": [6.21, 4.19, 10.94], "O44": [0.93, 1.55, 11.61], "O45": [8.65, 6.51, 12.48], "O46": [6.22, 6.57, 7.38], "O47": [10.91, 5.13, 6.61], "O48": [0.17, 11.58, 5.33], "O49": [8.94, 6.93, 8.77], "O50": [10.26, 6.12, 2.58], "O51": [5.58, 9.43, 6.55], "O52": [8.47, 3.92, 8.38], "O53": [4.4, 3.28, 8.46], "O54": [2.92, 3.92, 11.28], "O55": [3.86, 4.99, 5.91], "O56": [12.84, 6.0, 4.26], "O57": [6.54, 7.21, 10.6], "O58": [2.16, 9.82, 9.03], "O59": [6.74, 2.1, 6.32], "O60": [6.37, 0.97, 2.03], "O61": [1.81, 2.81, 5.64], "O62": [5.86, 7.16, 4.21], "O63": [1.36, 10.24, 11.85], "O64": [5.23, 9.75, 0.22], "O65": [5.13, 9.86, 9.39], "O66": [8.86, 0.67, 4.42], "O67": [4.46, 12.48, 5.9], "O68": [12.52, 8.84, 2.68], "O69": [11.47, 10.37, 8.65], "O70": [3.43, 11.86, 10.85], "O71": [0.65, 5.27, 0.39], "O72": [5.96, 6.87, 1.39], "O73": [3.56, 6.82, 10.21], "O74": [2.58, 9.47, 6.21], "O75": [9.76, 10.01, 4.17], "O76": [1.96, 0.55, 8.1], "O77": [4.83, 2.62, 4.08], "O78": [1.05, 4.01, 8.54], "O79": [11.15, 2.11, 8.19], "O80": [6.52, 4.14, 2.39], "O81": [6.75, 11.35, 4.43], "O82": [8.04, 13.15, 10.68], "O83": [10.39, 4.28, 11.19], "O84": [0.61, 11.32, 2.32], "O85": [4.95, 1.61, 10.93], "O86": [12.11, 9.07, 5.85], "O87": [11.63, 2.87, 2.13], "O88": [8.2, 9.97, 10.22], "O89": [8.64, 4.17, 4.69], "O90": [7.45, 9.22, 2.36], "O91": [10.29, 12.47, 1.75], "O92": [10.29, 8.6, -0.15], "O93": [3.28, 4.7, 1.86], "O94": [2.38, 6.64, 7.57], "O95": [11.16, 2.42, 5.19], "O96": [3.21, 1.4, 1.52], "O97": [11.44, 12.35, 11.29], "O98": [5.79, 12.6, 8.54], "O99": [9.22, 12.53, 7.67], "O100": [3.27, 7.61, 0.82], "O101": [3.46, 10.71, 2.91], "O102": [8.82, 7.14, 4.86], "O103": [11.84, 6.82, 9.96], "O104": [8.43, 9.8, 6.94], "Tl105": [6.52, 2.39, 9.13]}}, "gap_in_hse06_ev": 4.7, "gap_in_r2scan_ev": 3.69, "levels": [{"charges": "+1/0", "above_valence_edge_in_hse06_ev": 0.51, "below_conduction_edge_in_hse06_ev": 4.19, "above_valence_edge_in_r2scan_ev": 0.29}, {"charges": "0/−1", "above_valence_edge_in_hse06_ev": 2.23, "below_conduction_edge_in_hse06_ev": 2.47, "above_valence_edge_in_r2scan_ev": 1.54}, {"charges": "−1/−2", "above_valence_edge_in_hse06_ev": 1.26, "below_conduction_edge_in_hse06_ev": 3.44, "above_valence_edge_in_r2scan_ev": 0.59}, {"charges": "0/−2", "above_valence_edge_in_hse06_ev": 1.74, "below_conduction_edge_in_hse06_ev": 2.95, "above_valence_edge_in_r2scan_ev": 1.06}], "vertical_levels": [{"from_charge": "+1", "to_charge": "0", "above_valence_edge_in_hse06_ev": 2.99, "below_conduction_edge_in_hse06_ev": 1.71}, {"from_charge": "0", "to_charge": "−1", "above_valence_edge_in_hse06_ev": 4.07, "below_conduction_edge_in_hse06_ev": 0.63}, {"from_charge": "−1", "to_charge": "0", "above_valence_edge_in_hse06_ev": 0.42, "below_conduction_edge_in_hse06_ev": 4.27}, {"from_charge": "−1", "to_charge": "−2", "above_valence_edge_in_hse06_ev": 2.49, "below_conduction_edge_in_hse06_ev": 2.21}, {"from_charge": "−2", "to_charge": "−1", "above_valence_edge_in_hse06_ev": 0.28, "below_conduction_edge_in_hse06_ev": 4.42}], "u_by_charge_in_hse06_ev": {"−1": -0.97}, "gained_by_the_glass_itself_in_hse06_ev": 0.01, "gained_by_the_glass_itself_in_r2scan_ev": 0.03, "states_in_hse06": [{"charge": "+1", "unpaired_electrons": 1, "carriers": "on or beside the defect", "lowest_of_the_charges_tried_at_fermi_levels": "below 0.51 eV", "formation_energy_in_r2scan_ev": 6.96, "correction_included_in_hse06_ev": 0.0, "bonds_of_the_added_Tl": "O at 2.22, O at 2.26, O at 2.31 Å", "new_bonds_between_anions": ["O85–O98 at 1.45 Å"], "atoms_with_most_spin": [{"atom": "Tl105", "spin": 0.33}, {"atom": "O43", "spin": 0.22, "from_the_added_atom_angstrom": 2.6, "bonds": "La at 2.37, La at 2.47, La at 2.53 Å"}, {"atom": "O59", "spin": 0.15, "from_the_added_atom_angstrom": 2.2, "bonds": "Tl at 2.22, La at 2.37, La at 2.51, La at 2.53 Å"}, {"atom": "O52", "spin": 0.1, "from_the_added_atom_angstrom": 2.7, "bonds": "La at 2.39, La at 2.40, La at 2.46, La at 2.68 Å"}], "other_minima": [{"uncorrected_energy_over_this_in_hse06_ev": -0.47, "unpaired_electrons": 1, "carriers": "some trapped elsewhere in the film"}, {"uncorrected_energy_over_this_in_hse06_ev": 0.08, "unpaired_electrons": 1}], "unpaired_electrons_tried_in_either_method": [1], "starts": {"HSE06": 4, "r²SCAN": 22}, "largest_force_ev_per_angstrom": 0.006, "relaxed_positions_of_atoms_that_moved_over_0.15_angstrom": {"La2": [9.25, 11.73, 10.04], "La3": [10.49, 8.45, 3.81], "La4": [7.15, 8.99, 4.82], "La5": [1.31, 9.94, 4.08], "La6": [0.98, 8.45, 7.45], "La8": [3.19, 9.04, 10.93], "La9": [10.48, 8.33, 9.61], "La10": [2.36, 11.92, 0.91], "La11": [3.83, 10.81, 7.63], "La13": [2.41, 2.09, 9.73], "La14": [10.79, 0.77, 3.38], "La15": [5.82, 11.58, 11.17], "La16": [8.16, 11.51, 2.26], "La17": [5.13, 6.28, 12.25], "La18": [8.22, 5.78, 6.65], "La19": [6.78, 8.5, 8.74], "La20": [10.77, 5.98, 0.4], "La21": [4.52, 9.01, 2.29], "La22": [4.34, 5.43, 8.45], "La25": [1.5, 4.76, 6.12], "La27": [1.64, 5.48, 10.55], "La28": [0.58, 11.54, 9.79], "La29": [7.47, 2.52, 3.24], "La30": [8.1, 8.67, 12.29], "La31": [7.89, 6.27, 2.81], "La32": [10.64, 10.9, 6.52], "La34": [1.46, 3.31, 1.67], "La36": [11.28, 4.41, 8.82], "La37": [4.34, 2.41, 6.3], "La38": [4.63, 2.49, 0.44], "La39": [7.34, 12.17, 6.57], "La41": [4.71, 4.82, 3.67], "O42": [2.99, 7.87, 3.79], "O43": [6.05, 4.32, 11.06], "O44": [0.69, 1.09, 11.11], "O45": [8.67, 6.33, 12.51], "O46": [6.14, 6.46, 7.61], "O47": [11.57, 5.06, 6.5], "O50": [10.38, 6.28, 2.72], "O51": [5.52, 9.24, 6.68], "O52": [8.92, 4.11, 8.21], "O53": [4.3, 3.12, 8.57], "O54": [2.63, 3.61, 11.53], "O55": [3.99, 4.88, 5.97], "O56": [13.45, 5.22, 3.9], "O57": [6.7, 7.29, 10.7], "O58": [2.03, 9.75, 8.98], "O59": [6.78, 2.17, 6.85], "O60": [6.0, 1.03, 1.83], "O61": [2.07, 2.58, 5.79], "O62": [5.89, 6.95, 4.32], "O63": [1.34, 10.39, 11.68], "O64": [4.08, 10.26, 0.35], "O65": [4.96, 9.97, 9.61], "O66": [8.41, 0.79, 4.71], "O67": [4.94, 12.4, 6.12], "O70": [4.4, 13.33, 11.48], "O71": [0.65, 5.33, 0.57], "O72": [6.1, 7.53, 1.41], "O73": [3.62, 6.7, 10.3], "O75": [10.33, 10.8, 3.13], "O76": [1.88, 0.27, 8.17], "O77": [5.24, 2.59, 4.15], "O78": [1.28, 4.0, 8.74], "O79": [11.36, 2.13, 8.12], "O80": [6.52, 4.45, 2.29], "O81": [6.24, 10.72, 3.5], "O82": [7.88, 11.1, 12.26], "O84": [0.38, 11.55, 2.08], "O85": [6.89, 0.84, 9.75], "O86": [11.98, 9.09, 5.74], "O88": [8.52, 9.57, 9.93], "O90": [8.41, 8.76, 2.6], "O91": [9.53, 13.6, 2.0], "O92": [10.38, 8.36, -0.19], "O93": [3.54, 4.65, 1.73], "O94": [2.44, 6.67, 7.38], "O96": [2.95, 1.5, 1.85], "O97": [11.03, 12.22, 11.45], "O98": [6.85, 12.15, 9.06], "O99": [9.44, 12.48, 7.82], "O101": [3.17, 10.92, 3.03], "O102": [8.81, 7.29, 5.04], "O103": [11.89, 6.55, 10.09], "O104": [8.5, 10.13, 6.27], "Tl105": [6.57, 2.92, 8.94]}}, {"charge": "0", "unpaired_electrons": 0, "lowest_of_the_charges_tried_at_fermi_levels": "above 0.51 eV and below 1.74 eV", "formation_energy_in_r2scan_ev": 7.26, "bonds_of_the_added_Tl": "O at 2.15, O at 2.21, O at 2.24, O at 2.25, O at 2.26 Å", "other_minima": [{"uncorrected_energy_over_this_in_hse06_ev": 0.29, "unpaired_electrons": 0}, {"uncorrected_energy_over_this_in_hse06_ev": 1.19, "unpaired_electrons": 0}], "unpaired_electrons_tried_in_either_method": [0], "starts": {"HSE06": 4, "r²SCAN": 21}, "largest_force_ev_per_angstrom": 0.011, "relaxed_positions_of_atoms_that_moved_over_0.15_angstrom": {"La2": [9.33, 11.81, 10.12], "La3": [10.55, 8.4, 3.81], "La4": [7.23, 9.1, 4.92], "La5": [1.31, 9.88, 4.1], "La6": [1.01, 8.41, 7.47], "La9": [10.55, 8.4, 9.56], "La11": [3.82, 10.84, 7.6], "La13": [2.57, 2.04, 9.94], "La14": [10.8, 0.69, 3.48], "La15": [5.75, 11.73, 11.13], "La16": [8.16, 11.47, 2.28], "La17": [5.19, 6.3, 12.13], "La18": [8.3, 5.79, 6.61], "La20": [10.8, 6.01, 0.34], "La21": [4.61, 8.9, 2.36], "La25": [1.5, 4.81, 6.04], "La26": [11.65, 10.22, 0.91], "La27": [1.73, 5.52, 10.44], "La28": [0.84, 11.46, 9.78], "La29": [7.5, 2.51, 3.36], "La30": [8.1, 8.74, 12.2], "La31": [7.9, 6.3, 2.71], "La32": [10.58, 10.84, 6.47], "La33": [9.26, 2.35, 6.81], "La34": [1.46, 3.13, 1.35], "La35": [8.22, 5.4, 10.31], "La36": [11.35, 4.41, 8.85], "La37": [4.31, 2.48, 6.23], "La38": [4.86, 2.66, 0.72], "La39": [7.31, 12.23, 6.97], "La40": [10.97, 2.23, 12.34], "La41": [4.77, 4.92, 3.62], "O43": [6.19, 4.31, 10.52], "O44": [0.85, 1.68, 11.81], "O47": [11.6, 4.99, 6.5], "O49": [8.95, 7.03, 8.62], "O50": [10.33, 6.22, 2.66], "O51": [5.5, 9.27, 6.61], "O52": [8.94, 4.2, 8.27], "O53": [4.19, 3.15, 8.48], "O54": [2.92, 3.76, 11.47], "O55": [4.04, 4.93, 5.89], "O56": [13.34, 5.34, 3.93], "O57": [6.72, 7.35, 10.62], "O59": [6.72, 2.35, 7.2], "O60": [6.1, 0.99, 1.95], "O61": [2.05, 2.63, 5.7], "O63": [1.3, 10.14, 11.74], "O64": [4.34, 10.2, 0.48], "O65": [5.16, 10.08, 9.49], "O66": [8.11, 0.91, 4.98], "O67": [5.02, 12.45, 6.16], "O69": [11.64, 10.3, 8.67], "O70": [3.16, 12.04, 10.79], "O72": [6.16, 7.46, 1.34], "O73": [3.74, 6.76, 10.24], "O75": [10.13, 10.79, 3.89], "O76": [1.78, 0.25, 7.94], "O77": [5.23, 2.68, 4.1], "O78": [1.27, 3.9, 8.87], "O79": [11.32, 2.18, 8.17], "O80": [6.48, 4.37, 2.07], "O81": [6.24, 10.65, 3.45], "O82": [7.96, 11.23, 12.21], "O84": [0.3, 11.4, 2.13], "O88": [8.61, 9.66, 9.93], "O89": [8.55, 4.34, 4.6], "O90": [8.55, 8.83, 2.44], "O91": [9.56, 13.47, 2.12], "O92": [10.42, 8.4, -0.24], "O93": [3.49, 4.61, 1.81], "O94": [2.47, 6.61, 7.44], "O95": [10.93, 2.33, 5.12], "O96": [3.13, 1.39, 1.68], "O97": [11.25, 12.29, 11.47], "O98": [7.23, 12.63, 9.44], "O99": [9.58, 12.48, 7.86], "O101": [3.19, 10.87, 3.1], "O102": [8.82, 7.37, 5.02], "O103": [11.94, 6.61, 10.04], "O104": [8.33, 10.08, 6.72], "Tl105": [6.18, 2.49, 9.27]}}, {"charge": "−1", "unpaired_electrons": 1, "carriers": "on or beside the defect", "formation_energy_in_r2scan_ev": 8.79, "correction_included_in_hse06_ev": 0.09, "bonds_of_the_added_Tl": "O at 2.22, O at 2.27, O at 2.41, La at 3.36 Å", "atoms_with_most_spin": [{"atom": "Tl105", "spin": 0.35}, {"atom": "O52", "spin": 0.22, "from_the_added_atom_angstrom": 2.4, "bonds": "La at 2.39, Tl at 2.41, La at 2.59, La at 2.66, La at 2.78 Å"}, {"atom": "O53", "spin": 0.13, "from_the_added_atom_angstrom": 2.2, "bonds": "Tl at 2.22, La at 2.34, La at 2.44, La at 2.52 Å"}], "other_minima": [{"uncorrected_energy_over_this_in_hse06_ev": 0.13, "unpaired_electrons": 1}], "unpaired_electrons_tried_in_either_method": [1], "starts": {"HSE06": 2, "r²SCAN": 29}, "largest_force_ev_per_angstrom": 0.025, "relaxed_positions_of_atoms_that_moved_over_0.15_angstrom": {"La2": [9.4, 12.89, 10.26], "La8": [3.16, 8.96, 10.85], "La9": [10.24, 8.75, 9.6], "La10": [2.71, 11.75, 0.82], "La11": [3.81, 10.89, 7.58], "La12": [0.73, 0.99, 6.24], "La13": [2.68, 2.16, 9.8], "La15": [5.9, 11.39, 10.61], "La17": [4.7, 5.83, 11.99], "La18": [8.65, 5.75, 6.75], "La19": [6.79, 8.39, 8.54], "La20": [10.84, 6.31, 0.39], "La21": [4.72, 8.68, 2.12], "La25": [1.21, 4.95, 6.32], "La26": [11.74, 10.54, 0.97], "La27": [1.28, 5.52, 10.31], "La28": [0.58, 11.57, 9.58], "La30": [7.97, 8.66, 12.29], "La31": [7.76, 6.22, 2.66], "La33": [9.48, 2.15, 6.51], "La34": [1.74, 3.1, 1.13], "La35": [7.99, 5.04, 10.52], "La36": [11.14, 3.9, 8.94], "La38": [5.45, 1.79, 0.3], "La39": [7.22, 11.83, 6.83], "La40": [11.21, 2.3, 12.19], "O43": [6.3, 4.05, 11.7], "O44": [1.07, 1.6, 11.54], "O45": [8.74, 6.4, 12.28], "O46": [6.22, 6.63, 7.08], "O47": [11.03, 5.03, 6.83], "O52": [8.46, 3.85, 8.19], "O56": [12.73, 6.06, 4.37], "O57": [6.15, 6.36, 9.99], "O58": [2.08, 9.91, 8.91], "O59": [6.67, 1.96, 6.29], "O60": [6.43, 0.98, 2.26], "O62": [5.84, 7.29, 3.98], "O63": [1.43, 10.52, 11.63], "O64": [4.38, 10.09, 0.1], "O65": [4.91, 9.58, 9.41], "O66": [9.01, 0.67, 4.59], "O67": [3.65, 12.61, 5.81], "O70": [4.48, 13.12, 11.33], "O71": [0.69, 5.35, 0.53], "O72": [6.05, 7.03, 1.03], "O73": [3.32, 6.65, 10.2], "O75": [9.61, 9.95, 4.28], "O76": [1.92, 0.47, 8.29], "O79": [11.38, 1.7, 8.13], "O80": [6.66, 4.36, 2.89], "O81": [6.75, 11.37, 4.59], "O82": [7.49, 12.85, 11.54], "O83": [11.44, 4.7, 11.1], "O84": [0.73, 11.37, 2.23], "O85": [9.55, 2.67, 10.63], "O88": [7.9, 9.77, 10.29], "O89": [8.87, 3.95, 4.96], "O90": [7.38, 9.4, 2.21], "O91": [10.35, 12.36, 1.84], "O93": [3.19, 4.75, 1.99], "O94": [2.49, 6.69, 7.36], "O95": [11.39, 2.39, 5.17], "O96": [3.29, 1.35, 1.66], "O98": [5.66, 12.36, 8.42], "O99": [9.16, 12.52, 7.91], "O103": [12.27, 7.63, 9.68], "O104": [8.46, 9.66, 7.04], "Tl105": [6.57, 2.4, 8.52]}}, {"charge": "−2", "unpaired_electrons": 0, "carriers": "on or beside the defect", "lowest_of_the_charges_tried_at_fermi_levels": "above 1.74 eV", "formation_energy_in_r2scan_ev": 9.38, "correction_included_in_hse06_ev": 0.3, "bonds_of_the_added_Tl": "O at 2.30, O at 2.50, La at 3.28, La at 3.58, La at 3.78 Å", "other_minima": [{"uncorrected_energy_over_this_in_hse06_ev": 0.37, "unpaired_electrons": 0}], "unpaired_electrons_tried_in_either_method": [0, 2], "starts": {"HSE06": 3, "r²SCAN": 32}, "largest_force_ev_per_angstrom": 0.012, "relaxed_positions_of_atoms_that_moved_over_0.15_angstrom": {"La2": [9.31, 12.88, 10.36], "La8": [3.13, 8.95, 10.85], "La9": [10.24, 8.77, 9.6], "La10": [2.69, 11.77, 0.83], "La11": [3.81, 10.88, 7.59], "La12": [0.73, 1.02, 6.25], "La13": [2.66, 2.17, 9.8], "La15": [5.88, 11.35, 10.64], "La17": [4.72, 5.81, 11.97], "La18": [8.68, 5.77, 6.78], "La19": [6.79, 8.37, 8.54], "La20": [10.84, 6.31, 0.38], "La21": [4.72, 8.68, 2.11], "La26": [11.73, 10.56, 0.99], "La27": [1.31, 5.54, 10.31], "La28": [0.55, 11.57, 9.56], "La29": [7.21, 2.44, 4.07], "La30": [7.97, 8.65, 12.28], "La31": [7.78, 6.24, 2.65], "La33": [9.43, 2.15, 6.61], "La34": [1.74, 3.1, 1.14], "La35": [8.03, 4.92, 10.54], "La36": [11.18, 3.99, 8.87], "La38": [5.47, 1.75, 0.34], "La39": [7.22, 11.86, 6.85], "La40": [11.18, 2.34, 12.2], "O42": [3.02, 7.83, 3.7], "O43": [6.32, 4.03, 11.79], "O44": [1.07, 1.62, 11.58], "O45": [8.75, 6.38, 12.26], "O46": [6.26, 6.62, 7.06], "O47": [11.19, 5.18, 6.76], "O49": [8.92, 7.02, 8.89], "O52": [8.84, 3.97, 8.2], "O57": [6.16, 6.25, 9.96], "O58": [2.06, 9.92, 8.91], "O59": [6.65, 1.94, 6.32], "O60": [6.43, 0.99, 2.31], "O62": [5.84, 7.3, 3.96], "O63": [1.4, 10.54, 11.62], "O64": [4.33, 10.09, 0.11], "O65": [4.9, 9.53, 9.44], "O66": [9.0, 0.64, 4.62], "O67": [3.67, 12.6, 5.82], "O70": [4.51, 13.14, 11.32], "O71": [0.68, 5.34, 0.52], "O72": [6.05, 7.03, 1.01], "O73": [3.33, 6.64, 10.18], "O75": [9.62, 9.95, 4.24], "O76": [1.9, 0.47, 8.29], "O79": [11.4, 1.75, 8.16], "O80": [6.71, 4.38, 2.94], "O81": [6.74, 11.34, 4.59], "O82": [7.5, 12.63, 11.77], "O83": [11.39, 4.69, 11.08], "O85": [9.38, 2.66, 10.82], "O88": [7.9, 9.75, 10.28], "O89": [8.89, 3.96, 5.04], "O90": [7.37, 9.39, 2.19], "O93": [3.2, 4.75, 1.98], "O94": [2.51, 6.72, 7.34], "O95": [11.36, 2.39, 5.22], "O96": [3.3, 1.34, 1.67], "O97": [11.32, 12.43, 11.33], "O98": [5.65, 12.28, 8.45], "O99": [9.16, 12.49, 7.96], "O103": [12.28, 7.64, 9.71], "O104": [8.47, 9.66, 7.02], "Tl105": [6.41, 2.25, 8.78]}}]}